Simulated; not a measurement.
{"step": "AlCl2I* → AlClI* + Cl*", "face": "IrAl(110)", "about": "Part of a network of reactions for the thermal atomic layer deposition of IrAl on itself. The slab was cut from the crystal at rev-vdW-DF2's lattice (a = 3.006 Å), and is 6.5 Å thick, with its lowest 50% of atoms held and Al and Ir outermost. In rev-vdW-DF2 it had the lowest surface energy, by only 1 to 3%, of 8 endings of 5 low-index faces that aren't polar, each in its smallest cell, at chemical potentials midway between those of the film's equilibria with its two neighbouring solids. In rev-vdW-DF2's tests of this slab with Cl, CO and an adatom, a finer k-mesh than the energies' moved an energy of adsorption by up to 0.04 eV (2.2%), a wider cell (where the site was the same) by 0.02 eV (1.0%), and more held layers by 0.08 eV (4.1%), where the percentages are of those energies' mean size.", "method": "Plane-wave PAW DFT in our DFT code. rev-vdW-DF2 made the structures and vibrations, from starts that learned potentials proposed, and r²SCAN+rVV10, optB88-vdW and RPBE are single points on those structures. optB88-vdW is close kin to rev-vdW-DF2, so their agreement shows little, and RPBE has no dispersion, so it binds large fragments too weakly. A star marks what is adsorbed. Each fragment is alone in its cell on a clean face, where a film that grows is crowded and rough. Energies are electronic, with no zero-point energy unless they say so. The slab is Al32Ir32, with its lowest 32 atoms held, in a cell of 1.02 nm² by 25 Å, with a dipole correction. Its k-mesh is 2×2 shifted for structures and 3×3 for energies, which are extrapolated from a Gaussian smearing of 0.2 eV. Each energy had a search for lower electronic states. rev-vdW-DF2's also tested for a magnet, and the other methods have spin only where it found one. Wavenumbers are with the slab held still, so by the reduced mass the stretch of a bond to one of its atoms is too low, by up to about half where that atom is much the lighter. Reactants and products are each at their lowest found, and apart, from runs that aren't among those timed here. Free molecules and solids were relaxed in rev-vdW-DF2 too, in cells and meshes of their own, and each method has one cutoff for them and the slab. Atoms count as bonded within 1.22 times the sum of their covalent radii plus 0.1 Å, and hollows of different stacking aren't told apart.", "search": "The learned potential PET-MAD began 18 scans and 40 guesses with the bonds half made, and refined the lowest, which it also tried at 24 other places. Another learned potential climbed from 32 copies of the lowest tops. DFT tried 3 of the lowest paths, and a lower one may exist. Moves between sites and conformers are taken to be faster than the step. One calculator jumped between all these structures, which is the likely cause of any warning on its trajectory's energy.", "known_errors": ["Against 15 barriers of small molecules on Ru, Rh, Ir and NiAl, derived from measurements (three are those of functionals that match molecular beams, one of them RPBE), the mean absolute error was 0.41 eV (46% of the mean size) in rev-vdW-DF2, 0.50 (55%) in r²SCAN+rVV10, 0.35 (39%) in optB88-vdW and 0.16 (18%) in RPBE. On average rev-vdW-DF2 put the 7 from the gas 0.56 eV (77%) too low, the 5 splittings on the surface 0.29 eV (31%) too low and the 3 recombinations 0.28 eV (22%) too high. In rev-vdW-DF2, 29 differences between them of over 0.2 eV (0.87 on average) were 58% off, and 86% had the right sign. So rev-vdW-DF2 missed our pass mark (0.2 eV and 25%, with differences under 50% off and 85% right in sign). RPBE met it. Trends between faces are barely tested. No measured case had a halogen, a precursor or a large ligand, or was on Mo or a silicide.", "In all 26 whole reactions that were checked against tabulated enthalpies (of metal halides, carbonyls and RuO₄), all four methods put the way from the gaseous precursor to the film too far uphill, by a mean 1.6 to 1.9 eV a molecule (47% to 57% of the mean size). Their spread doesn't show this error, and how it's shared among the steps is unknown.", "A random 162 steps were searched again on PET-MAD alone, about three times as hard and from another seed. In rev-vdW-DF2 its top was over 0.1 eV lower (about 14% of a typical barrier) in 24, and that much higher in 11. Only 10 of the lower ones were converged saddles that lead to the products, and those were at most 0.5 eV lower.", "As a test of the program alone, VASP made r²SCAN+rVV10 single points on the same structures for 1099 steps of smaller fragments without spin. Its barriers differed from our DFT code's by a mean 0.004 eV (0.6% of their mean size), and by at most 0.03."], "outcome": "The top is a saddle that was converged on DFT's forces, with a negative curvature along its mode. DFT relaxations from its two sides gave the structures before and after it. Those could stop at 0.05 eV/Å, so either may be a shelf and no true minimum. The saddle's mode hardly changes the reacting Al–Cl distance, so it's mainly another motion, such as a turn, a slide or an approach to the slab.", "top_above_the_reactants_eV": {"rev-vdW-DF2": 0.43, "r²SCAN+rVV10": 0.42, "optB88-vdW": 0.45, "RPBE": 0.49, "range": "0.07 eV, 16% of their mean size (0.03 eV without RPBE)"}, "top_above_the_free_molecule_eV": {"rev-vdW-DF2": -2.28, "r²SCAN+rVV10": -2.61, "optB88-vdW": -2.2, "RPBE": -1.08, "range": "1.53 eV, 75% of their mean size (0.41 eV without RPBE)", "signs": "agree"}, "reaction_energy_eV": {"rev-vdW-DF2": 0.34, "r²SCAN+rVV10": 0.38, "optB88-vdW": 0.37, "RPBE": 0.33, "range": "0.05 eV, 14% of their mean size (0.04 eV without RPBE)", "signs": "agree"}, "rates": {"about": "By transition-state theory, at kT/h over the highest in free energy of the top and the two sides, with no tunnelling, diffusion or count of equivalent paths. Where two fragments meet, a constant is per site, and is to be multiplied by both coverages. The adsorbate's atoms vibrate harmonically on a rigid slab, with imaginary modes and those under 50 cm⁻¹ raised to that, which understates the entropy of what is loosely bound.", "°C": [200, 300, 400], "forward": {"rev-vdW-DF2_zero_point_change_to_the_top_eV": -0.01, "rev-vdW-DF2_prefactor_over_the_top_at_300_°C_per_s": "2.4e+12", "log10_rate_constant_per_s": {"rev-vdW-DF2": [7.8, 8.6, 9.2], "r²SCAN+rVV10": [8.0, 8.8, 9.3], "optB88-vdW": [7.7, 8.5, 9.1], "RPBE": [7.3, 8.2, 8.8], "range": [0.7, 0.6, 0.5], "range_without_RPBE": [0.3, 0.3, 0.2]}}, "backward": {"rev-vdW-DF2_zero_point_change_to_the_top_eV": 0.0, "rev-vdW-DF2_prefactor_over_the_top_at_300_°C_per_s": "1.3e+12", "log10_rate_constant_per_s": {"rev-vdW-DF2": [11.1, 11.3, 11.4], "r²SCAN+rVV10": [11.7, 11.8, 11.8], "optB88-vdW": [11.3, 11.4, 11.5], "RPBE": [10.5, 10.8, 11.0], "range": [1.2, 1.0, 0.8], "range_without_RPBE": [0.6, 0.5, 0.4]}}, "from_the_gas": {"about": "Of an ideal gas that is trapped at every collision, and then either leaves or takes this step, on 15 sites a nm².", "collisions_per_site_and_s_at_10_Pa": [5400.0, 4900.0, 4500.0], "log10_chance_per_collision": {"rev-vdW-DF2": [0.0, 0.0, 0.0], "r²SCAN+rVV10": [0.0, 0.0, 0.0], "optB88-vdW": [0.0, 0.0, 0.0], "RPBE": [0.0, 0.0, 0.0], "range": [0.0, 0.0, 0.0], "range_without_RPBE": [0.0, 0.0, 0.0]}}}, "in_rev-vdW-DF2": {"apart": {"AlCl2I*": "Al to 1 Al and 1 Ir; Cl to 1 Ir; I to 1 Al and 1 Ir", "AlClI*": "Al to 2 Al and 1 Ir; I to 1 Ir", "Cl*": "Cl to 2 Al and 1 Ir"}, "along_the_path": {"before": {"eV_against_the_top_on_the_structures_mesh": -0.25, "parting_Al1–Cl3_Å": 2.45, "bonded": "Al to 1 Al and 1 Ir; Cl to 1 Al and 1 Ir; I to 1 Ir"}, "top": {"eV_against_the_top_on_the_structures_mesh": 0.0, "parting_Al1–Cl3_Å": 3.63, "bonded": "Al to 1 Ir; Cl to 1 Al and 1 Ir; I to 1 Ir"}, "after": {"eV_against_the_top_on_the_structures_mesh": -0.05, "parting_Al1–Cl3_Å": 3.83, "bonded": "Al to 1 Ir; Cl to 1 Al and 1 Ir; I to 1 Ir"}}, "at_the_top": {"bonds_to_the_slab_Å": {"Al1–Ir(s)": [2.35], "Cl3–Al(s)": [2.36], "Cl3–Ir(s)": [2.61], "I4–Ir(s)": [2.79]}, "own_bonds_Å": {"Al1–Cl2": 2.11, "Al1–I4": 2.68}, "bader_charge_e": 0.13, "bader_charges_e": {"Al1": 1.99, "Cl2": -0.8, "Cl3": -0.62, "I4": -0.43}, "work_function_eV": {"clean": 5.22, "with_it": 5.23}, "d_band_centre_of_the_bonded_atoms_when_clean_eV": -1.69, "largest_move_of_a_slab_atom_Å": 0.13, "wavenumbers_cm-1": "15 21 40 45 82 101 124 145 169 213 286 551", "structure_Å": "Al1 0.00 0.00 2.17; Cl2 -0.46 -0.89 4.02; Cl3 3.52 -0.84 1.85; I4 1.37 2.26 2.63; Ir(s) -0.23 -0.29 -0.16; Al(s) 2.32 -0.26 -0.10; Ir(s) 5.03 -0.37 -0.23; Ir(s) 1.55 2.20 -0.16"}}, "notes": ["No barrier was sought between the gas and its adsorbed state."], "doubts": ["Some of these results are doubtful; see the notes after them."], "notes_on_the_results": {"doubts": ["On a rigid slab the saddle has no imaginary mode, so its lowest one is left out of the rates."]}, "run_times": ["a search for a fragment's poses with the learned potential PET-MAD (68 atoms): 264 s on 16 vCPUs (AMD EPYC).", "a search for a step's saddles with the learned potential PET-MAD (68 atoms): 341 s on 16 vCPUs (AMD EPYC).", "rev-vdW-DF2 search for a saddle and its ends in our DFT code, with the learned potential PET-MAD choosing the steps, 2 runs (68 atoms): 280 to 379 s each on 16 vCPUs (AMD EPYC).", "rev-vdW-DF2 relaxation of a slab in our DFT code (64 atoms): 18 s on 16 vCPUs (AMD EPYC).", "rev-vdW-DF2 single point on a slab in our DFT code, with a search for lower electronic states, 3 runs (64 to 68 atoms): 13 to 180 s each on 16 vCPUs (AMD EPYC).", "r²SCAN+rVV10 single point on a slab in our DFT code, with a search for lower electronic states, 2 runs (64 to 68 atoms): 79 to 207 s each on 16 vCPUs (AMD EPYC, Intel Xeon).", "optB88-vdW single point on a slab in our DFT code, with a search for lower electronic states, 2 runs (64 to 68 atoms): 30 to 83 s each on 16 vCPUs (AMD EPYC, Intel Xeon).", "RPBE single point on a slab in our DFT code, with a search for lower electronic states, 2 runs (64 to 68 atoms): 19 to 21 s each on 16 vCPUs (AMD EPYC).", "searches for saddles and their ends with a learned potential, and not DFT (68 atoms): 18 s on one shared H100.", "rev-vdW-DF2 force constants of an adsorbate by finite differences in our DFT code (68 atoms): 221 s on 16 vCPUs (AMD EPYC)."]}